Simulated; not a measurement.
{"material": "amorphous SiO₂/largely crystalline HfO₂ with an oxide layer of Pr, at 10.9×10¹⁴ cations/cm²", "family": "thinner and thicker dipole layers between amorphous silica and largely crystalline hafnia", "design": {"dopant": "Pr", "codopant": null, "share": 50, "cations": 12}, "added_cations_1e14_per_cm2": {"Pr": 10.88}, "method": "Learned potentials made this structure. NEP89 quenched the two films, and PET-MAD relaxed them, and then, with every mass set to 25 u, melted the middle of the stack at 5000 K, held it at 3200 K for 4.5 ps, cooled it to 1400 K in 9 ps and then to 100 K, and relaxed it. r²SCAN in our DFT code at 500 eV (PAW, Γ point, dipole correction) then relaxed it for up to 12 steps, towards 0.12 eV/Å. Atoms tagged 0 stayed where the potentials put them, and those tagged 2 moved as one body. The undoped stacks' and crystalline oxides' values were calculated beforehand in our DFT code, with the same PAW files. A threshold shift is the vacuum step of a blank, which is the same stack with a layer of HfO₂, less this stack's. The learned potential is poor for open 4f shells, so it melted La in place of Pr, and only the DFT relaxation tells the two apart. There Pr is trivalent, with its 4f electrons held in the core, so their levels are left out of the gap. The blank's layer has as many cations as this one. What HSE06 adds to the blank is taken from a blank with eight. No cell was tested for whether bonds still join the silica to the hafnia.", "check_against_measurements": "At this dose the method failed its check. With La, Al and Y, mean shifts from the blank were 0.37 V off, where predicting no shift gives 0.29, though the three came out in the measured order. From the stack with no layer, which wasn't the check's zero, they were 0.20 V off. The measured values were interpolated or scaled from other doses, and the other elements and quantities are unchecked at this one. No measured shift was compared for Pr.", "limits": "There is no silicon channel, gate metal or fixed charge, and the layer was put at the interface by hand. The potentials have no explicit long-range electrostatics. PET-MAD's energies favour large dipoles more than r²SCAN's do, so it probably exaggerates differences between layers. The slab's free faces can set its gap. The melt's height is fixed by an assumed volume for each oxide, which the added thickness mostly repeats.", "note": "This is one small glass. Its step scatters from glass to glass by 0.6 to 1.2 V, depending on the layer, so only the mean of many is a prediction. A state's shares are as our DFT code divides it among the atoms, and another division would give other shares.", "caution": "Some of these results are doubtful; see the notes after them.", "zero_of_the_shifts": "The blank only adds HfO₂ to HfO₂, which should shift nothing, yet its vacuum step lies 0.41 ± 0.05 V from that of the stack with no layer, for an unknown cause. So the zero of these shifts is unsure by about that much, and those from the blank were mostly more negative than the measured ones.", "threshold_shift_of_all_cells_V": {"mean": -0.858, "standard_error": 0.08, "cells": 127, "mean_from_the_stack_with_no_layer": -0.445}, "r2SCAN": {"vacuum_step_hafnia_less_silica_eV": -1.228, "slab_gap_eV": 4.22, "highest_filled_state_shares": {"O": 0.95, "Si": 0.04, "Hf": 0.0, "Pr": 0.01}, "lowest_empty_state_shares": {"O": 0.53, "Si": 0.01, "Hf": 0.29, "Pr": 0.17}, "threshold_shift_V": -0.428, "largest_force_left_eV_per_angstrom": 0.199, "dopants": {"Pr": {"effective_coordination_number": 5.82, "oxygen_bond_angstrom": 2.426, "share_of_its_oxygens_on_Si": 0.56, "share_of_its_oxygens_on_Hf": 0.44}}, "Si_O_Si_bridges": 37, "oxygens_on_one_Si": 22, "O_O_bonds": 0}, "structure_from_the_learned_potentials": {"cell_angstrom": [10.5, 10.5, 31.0], "elements": "O Si O O Si O O O O O O O Si Si O O Si Si O O Si O O O O O O Si Si O Si Si O Si Si Si O Si O O O Si Si O O O O O Si Si O O Si Si O O O O O O Si O O O O Si O O O O Si O O O O Hf O O Hf O O O O O O O Hf O O O O O O Hf O O O O Hf O O O Hf Hf O O Hf Hf O O O O O O O O Hf O Hf O Hf Hf O Hf O Hf O Hf O Hf Hf O Hf O O Hf O Hf Hf O O Hf O Hf O O O O O Pr O Pr O Pr Pr O Pr O O Pr Pr Pr O O Pr O O Pr O O Pr O O Pr", "tags": "111010100010011100000100100111111011000101011111000100100001010010110010122222112211112221212122112212111122211111121222122221212111212122211211111111111111111111111111111111", "positions_angstrom": [[5.723, 7.221, 12.455], [0.56, 5.272, 13.188], [10.363, 1.805, 10.928], [10.174, 3.996, 5.376], [4.088, 2.99, 15.926], [6.128, 1.006, 5.854], [4.468, 8.819, 10.62], [4.032, 7.667, 8.478], [0.287, 7.834, 7.692], [8.171, 8.088, 8.042], [1.371, 0.29, 17.197], [9.475, 1.37, 5.768], [5.433, 10.312, 6.748], [2.118, 7.006, 11.597], [9.562, 8.664, 10.077], [8.908, 10.5, 11.92], [9.619, 8.668, 8.442], [2.504, 10.096, 7.01], [2.319, 4.42, 5.755], [2.261, 8.677, 6.208], [0.765, 8.012, 6.148], [6.624, 6.868, 10.036], [1.303, 0.606, 6.637], [10.314, 9.224, 5.537], [8.688, 8.008, 12.571], [5.412, 8.695, 6.431], [7.575, 3.194, 5.678], [6.89, 8.274, 16.247], [2.203, 8.923, 14.226], [0.689, 6.334, 11.939], [5.867, 7.981, 11.044], [8.806, 1.417, 11.071], [10.449, 4.147, 9.908], [4.936, 7.294, 7.173], [6.64, 2.857, 12.752], [0.715, 3.189, 11.007], [6.409, 2.52, 7.981], [6.594, 1.3, 9.042], [6.242, 6.45, 7.62], [5.306, 3.582, 12.178], [8.523, 5.543, 8.6], [8.547, 9.002, 11.317], [10.264, 0.127, 6.421], [8.089, 1.12, 9.648], [0.455, 3.79, 12.512], [0.817, 8.535, 15.012], [9.731, 5.602, 14.039], [5.483, 1.685, 10.202], [9.132, 2.937, 6.085], [0.816, 5.0, 6.008], [6.099, 10.469, 8.231], [2.037, 7.92, 10.264], [6.217, 2.586, 6.355], [9.75, 4.507, 8.474], [1.769, 5.388, 14.249], [9.269, 3.171, 7.689], [0.504, 5.069, 7.606], [4.152, 6.164, 6.297], [0.719, 6.55, 5.444], [3.288, 5.905, 11.578], [3.755, 4.588, 6.528], [8.396, 7.68, 15.807], [2.544, 9.824, 8.602], [3.454, 4.271, 8.091], [2.456, 8.014, 12.866], [7.463, 6.754, 8.613], [3.481, 2.376, 14.531], [6.116, 1.413, 13.341], [3.888, 0.28, 6.608], [4.923, 3.544, 6.029], [3.264, 8.632, 9.49], [9.679, 10.195, 7.884], [8.119, 4.977, 16.659], [2.91, 2.503, 23.604], [0.184, 2.495, 23.798], [4.314, 7.744, 24.094], [2.942, 0.746, 25.555], [8.194, 0.747, 25.555], [0.149, 4.351, 20.442], [6.884, 4.325, 21.75], [0.178, 5.991, 23.803], [8.188, 4.246, 25.569], [2.748, 3.137, 16.897], [6.444, 2.081, 20.647], [5.163, 2.004, 16.66], [1.498, 2.968, 19.695], [9.561, 4.242, 24.094], [2.938, 4.243, 25.564], [0.503, 0.74, 25.613], [4.037, 2.577, 19.861], [2.901, 5.989, 23.607], [1.429, 5.887, 19.856], [8.151, 5.989, 23.608], [2.298, 4.566, 18.279], [8.161, 2.505, 23.608], [0.184, 9.49, 23.795], [9.558, 1.116, 14.79], [0.239, 7.697, 18.03], [1.652, 2.494, 25.186], [8.19, 7.742, 25.559], [5.997, 7.125, 15.404], [5.749, 7.749, 25.624], [8.629, 3.69, 18.094], [0.146, 7.717, 20.084], [1.634, 7.705, 21.615], [1.603, 4.265, 21.856], [4.314, 4.246, 24.093], [6.902, 2.497, 25.191], [5.43, 9.494, 23.802], [7.944, 2.578, 11.792], [8.994, 0.778, 21.914], [6.649, 3.787, 18.654], [3.895, 5.26, 19.427], [9.267, 2.846, 19.928], [4.055, 9.312, 19.607], [0.499, 7.743, 25.619], [7.907, 6.061, 21.49], [5.754, 0.746, 25.616], [9.566, 7.74, 24.091], [5.747, 4.246, 25.622], [8.198, 9.428, 21.47], [4.32, 0.748, 24.09], [2.938, 7.742, 25.561], [6.898, 5.995, 25.194], [5.435, 2.498, 23.801], [8.074, 2.594, 21.567], [5.427, 5.997, 23.808], [2.744, 9.535, 21.326], [2.908, 9.493, 23.606], [2.723, 2.406, 21.426], [2.772, 5.958, 21.471], [9.355, 4.294, 22.022], [1.65, 9.49, 25.186], [2.316, 6.101, 17.081], [8.16, 9.493, 23.606], [5.594, 8.037, 20.219], [0.496, 4.241, 25.62], [9.571, 0.742, 24.088], [6.9, 9.494, 25.188], [4.139, 4.311, 21.948], [3.985, 0.69, 21.915], [1.646, 5.99, 25.19], [4.183, 7.653, 21.709], [5.444, 4.042, 20.362], [6.307, 6.119, 19.962], [9.4, 9.344, 19.897], [9.387, 7.704, 21.912], [4.694, 4.498, 15.713], [7.023, 9.805, 15.729], [3.945, 6.255, 14.106], [0.124, 4.389, 18.024], [7.31, 1.712, 15.515], [8.732, 1.926, 17.374], [9.262, 9.466, 14.393], [4.232, 4.104, 10.102], [1.547, 0.763, 21.253], [1.209, 1.64, 15.426], [1.512, 9.256, 19.662], [7.212, 3.732, 13.991], [2.299, 8.597, 17.498], [7.548, 6.106, 13.798], [10.383, 6.214, 16.342], [6.317, 8.047, 17.78], [9.262, 5.923, 19.966], [0.216, 0.768, 19.238], [6.647, 9.771, 20.214], [6.884, 7.812, 21.763], [5.93, 5.649, 17.424], [6.974, 9.173, 10.957], [2.316, 2.879, 10.916], [3.969, 1.384, 12.448], [3.375, 8.388, 15.209], [2.231, 10.494, 13.816], [5.324, 0.873, 19.078]]}, "structure_after_r2SCAN": {"cell_angstrom": [10.5, 10.5, 31.0], "elements": "O Si O O Si O O O O O O O Si Si O O Si Si O O Si O O O O O O Si Si O Si Si O Si Si Si O Si O O O Si Si O O O O O Si Si O O Si Si O O O O O O Si O O O O Si O O O O Si O O O O Hf O O Hf O O O O O O O Hf O O O O O O Hf O O O O Hf O O O Hf Hf O O Hf Hf O O O O O O O O Hf O Hf O Hf Hf O Hf O Hf O Hf O Hf Hf O Hf O O Hf O Hf Hf O O Hf O Hf O O O O O Pr O Pr O Pr Pr O Pr O O Pr Pr Pr O O Pr O O Pr O O Pr O O Pr", "tags": "111010100010011100000100100111111011000101011111000100100001010010110010122222112211112221212122112212111122211111121222122221212111212122211211111111111111111111111111111111", "positions_angstrom": [[5.783, 7.419, 12.466], [0.614, 5.46, 13.126], [10.526, 1.912, 10.809], [10.174, 3.996, 5.376], [4.406, 3.58, 15.59], [6.128, 1.006, 5.854], [4.513, 8.884, 10.574], [4.032, 7.667, 8.478], [0.287, 7.834, 7.692], [8.171, 8.088, 8.042], [1.649, 1.062, 16.788], [9.475, 1.37, 5.768], [5.433, 10.312, 6.748], [2.09, 7.266, 11.613], [9.605, 8.698, 10.072], [8.975, 10.688, 11.781], [9.619, 8.668, 8.442], [2.504, 10.096, 7.01], [2.319, 4.42, 5.755], [2.261, 8.677, 6.208], [0.765, 8.012, 6.148], [6.604, 6.915, 10.03], [1.303, 0.606, 6.637], [10.314, 9.224, 5.537], [8.781, 8.285, 12.612], [5.412, 8.695, 6.431], [7.575, 3.194, 5.678], [7.136, 8.952, 16.061], [2.282, 9.559, 13.931], [0.704, 6.498, 11.861], [5.924, 8.092, 11.021], [8.941, 1.576, 10.876], [10.458, 4.269, 9.924], [4.936, 7.294, 7.173], [6.853, 3.204, 12.403], [0.809, 3.335, 10.975], [6.409, 2.52, 7.981], [6.594, 1.3, 9.042], [6.242, 6.45, 7.62], [5.542, 3.823, 11.688], [8.523, 5.543, 8.6], [8.608, 9.152, 11.281], [10.264, 0.127, 6.421], [8.151, 1.175, 9.522], [0.596, 3.934, 12.508], [0.978, 9.139, 14.831], [9.8, 5.798, 13.959], [5.559, 1.511, 10.256], [9.132, 2.937, 6.085], [0.816, 5.0, 6.008], [6.099, 10.469, 8.231], [2.045, 7.968, 10.173], [6.217, 2.586, 6.355], [9.75, 4.507, 8.474], [1.805, 5.697, 14.197], [9.269, 3.171, 7.689], [0.504, 5.069, 7.606], [4.152, 6.164, 6.297], [0.719, 6.55, 5.444], [3.324, 6.247, 11.74], [3.755, 4.588, 6.528], [8.618, 8.316, 15.658], [2.544, 9.824, 8.602], [3.454, 4.271, 8.091], [2.358, 8.438, 12.724], [7.463, 6.754, 8.613], [3.763, 2.911, 14.246], [6.379, 1.824, 13.142], [3.888, 0.28, 6.608], [4.923, 3.544, 6.029], [3.303, 8.681, 9.474], [9.679, 10.195, 7.884], [8.298, 5.693, 16.262], [3.32, 3.315, 23.18], [0.595, 3.307, 23.375], [4.724, 8.557, 23.67], [3.353, 1.558, 25.131], [8.604, 1.559, 25.132], [0.544, 5.167, 20.023], [7.302, 5.106, 21.382], [0.588, 6.804, 23.379], [8.598, 5.058, 25.146], [3.074, 3.836, 16.54], [6.828, 2.859, 20.32], [5.478, 2.615, 16.365], [1.864, 3.774, 19.264], [9.971, 5.054, 23.671], [3.348, 5.056, 25.141], [0.914, 1.552, 25.19], [4.406, 3.352, 19.509], [3.312, 6.801, 23.183], [1.856, 6.688, 19.433], [8.562, 6.801, 23.185], [2.648, 5.35, 17.82], [8.571, 3.317, 23.185], [0.595, 10.302, 23.372], [9.77, 1.71, 14.407], [0.653, 8.435, 17.664], [2.062, 3.306, 24.763], [8.601, 8.555, 25.136], [6.155, 7.846, 15.281], [6.16, 8.561, 25.2], [8.974, 4.474, 17.686], [0.532, 8.532, 19.681], [2.016, 8.502, 21.223], [1.991, 5.079, 21.442], [4.724, 5.058, 23.67], [7.313, 3.31, 24.767], [5.841, 10.306, 23.379], [8.158, 2.849, 11.477], [9.415, 1.579, 21.488], [7.017, 4.461, 18.292], [4.322, 5.932, 18.878], [9.657, 3.651, 19.504], [4.426, 10.128, 19.16], [0.91, 8.555, 25.195], [8.286, 6.854, 21.074], [6.164, 1.558, 25.193], [9.976, 8.553, 23.668], [6.157, 5.058, 25.199], [8.588, 10.24, 21.039], [4.73, 1.56, 23.667], [3.349, 8.554, 25.138], [7.308, 6.807, 24.771], [5.846, 3.31, 23.378], [8.489, 3.387, 21.154], [5.838, 6.809, 23.384], [3.138, 10.342, 20.913], [3.319, 10.305, 23.182], [3.079, 3.206, 21.012], [3.157, 6.782, 21.075], [9.769, 5.098, 21.604], [2.061, 10.302, 24.763], [2.831, 6.876, 16.56], [8.571, 10.305, 23.183], [6.002, 8.848, 19.749], [0.907, 5.053, 25.197], [9.981, 1.554, 23.665], [7.311, 10.306, 24.765], [4.529, 5.152, 21.538], [4.372, 1.478, 21.501], [2.057, 6.802, 24.767], [4.566, 8.462, 21.262], [5.849, 4.78, 20.019], [6.657, 6.847, 19.608], [9.768, 10.148, 19.456], [9.778, 8.519, 21.494], [5.074, 5.084, 15.363], [7.311, 10.481, 15.549], [3.95, 6.885, 14.182], [0.473, 5.229, 17.579], [7.642, 2.383, 15.204], [9.192, 2.734, 16.963], [9.414, 10.034, 14.19], [4.111, 4.697, 10.141], [1.933, 1.578, 20.836], [1.433, 2.386, 14.964], [1.878, 10.074, 19.287], [7.388, 4.17, 13.584], [2.618, 9.446, 17.126], [7.645, 6.5, 13.858], [10.675, 6.959, 15.963], [6.587, 8.747, 17.608], [9.642, 6.723, 19.554], [0.58, 1.581, 18.83], [7.031, 10.588, 19.798], [7.289, 8.616, 21.304], [6.132, 6.337, 17.202], [7.045, 9.256, 10.879], [2.426, 3.187, 10.848], [4.23, 1.702, 12.197], [3.57, 9.202, 14.835], [2.238, 11.084, 13.408], [5.681, 1.672, 18.704]]}, "notes_on_the_results": {"known_limit": "Where our DFT code holds a lanthanide's 4f shell in the core, it uses pslibrary's PAW files with an added f projector. That projector was set by agreement with VASP, so a repeat in VASP isn't wholly independent. "}, "run_times": ["melt and quench of 2 cells with the learned potential PET-MAD, 64 runs (174 atoms): 2,315 to 6,805 s each on 4 vCPUs (AMD EPYC, Intel Xeon).", "r²SCAN relaxation in our DFT code, 128 runs (174 atoms): 188 to 1,014 s each on 16 vCPUs (AMD EPYC, Intel Xeon).", "HSE06 single point in our DFT code, 4 runs (174 atoms): 614 to 946 s each on 16 vCPUs (AMD EPYC, Intel Xeon)."]}